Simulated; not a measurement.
{"formula": "LaInAl", "space_group": "Immm", "property": "orbital make-up of the electronic states", "method": {"name": "r²SCAN, with Löwdin's projections of the states", "program": "our DFT code", "known_error": "In our tests on 61 crystals, our DFT code and VASP agreed within 0.05 eV on a centre and 1 point on a share nine times in ten, but another choice of orbitals often changes a share by 10 to 60% of itself, and typically moves a centre by 0.1 eV, or by 0.3 for an early metal's d and 0.7 for a metal's p."}, "notes": ["Our DFT code projects the states on free atoms' orbitals, made orthogonal by Löwdin's method, and our own script averages over energy, so counts and shares are approximate.", "A shell's centre is the mean energy of the middle 80% of its filled states, over all its element's atoms, and its marks are the means around their 10% and 90% points. Its count includes its share of the bonds, so a formally empty shell has one too.", "Energies are from the Fermi level, and states are counted down to −12 eV, or −17 for La 5d, In 5s, In 5p and Al 3p. A shell may have gaps between its marks, so its centre is a mean and needn't be a level. Weight in a distant band can pull a mark far out, and the centre too.", "Densities of states are of both spins, and are converged to about 5%, except beside narrow peaks and in dips. Those at the Fermi level are averaged over about 0.1 eV, so beside a steep edge they take in its tail.", "The rest of the states lies in shells that aren't named, such as most elements' outer s, or in no orbital, as between the atoms. Most metals' empty p shells aren't projected on, so their neighbours' counts and shares take in part of that weight.", "The d shell of La is wide enough to take in part of the neighbours' states, so its weight in the filled states and at the Fermi level can be too high.", "The f shell of La is empty in the free atom, so its count is mixed in from other states, and its weight in the filled states and at the Fermi level depends much on the projection.", "These states are calculated without spin–orbit coupling, which would split In 5p."], "caution": "The crystal's structure or ground state is in some doubt; see the notes after the results.", "values": {"filled_shells": {"La 5d": {"electrons_per_atom": 2.0, "centre_eV": -1.5, "lower_mark_eV": -5.6, "upper_mark_eV": -0.2}, "La 4f": {"electrons_per_atom": 0.1, "centre_eV": -1.28, "lower_mark_eV": -4.0, "upper_mark_eV": -0.2}, "In 5s": {"electrons_per_atom": 1.0, "centre_eV": -6.05, "lower_mark_eV": -7.5, "upper_mark_eV": -3.2}, "In 5p": {"electrons_per_atom": 2.3, "centre_eV": -2.0, "lower_mark_eV": -5.5, "upper_mark_eV": -0.5}, "Al 3p": {"electrons_per_atom": 2.2, "centre_eV": -2.07, "lower_mark_eV": -5.8, "upper_mark_eV": -0.5}}, "states_at_the_fermi_level_per_eV_per_atom": 0.49, "mean_states_per_eV_per_atom_in_ranges_from_the_fermi_level": {"−1.5 to 0 eV": 0.78, "−0.3 to 0 eV": 0.56, "0 to 0.3 eV": 0.48, "0 to 1.5 eV": 0.5}, "shares_at_the_fermi_level_percent": {"La 5d": 62, "Al 3p": 16, "In 5p": 14, "La 4f": 4, "In 5s": 1, "the rest": 3}, "states_at_the_fermi_level_per_eV_per_atom_of_its_element": {"La 5d": 0.91, "La 4f": 0.057, "In 5s": 0.014, "In 5p": 0.21, "Al 3p": 0.24}}, "structure": {"cell": {"a": 4.598, "b": 9.021, "c": 7.986}, "sites": [["La", "4g", 0, 0.2514, 0], ["In", "4i", 0, 0, 0.3255], ["Al", "4j", 0.5, 0, 0.1591]], "relaxed_in": "r²SCAN", "starting_structure": "a calculated one from the Alexandria database"}, "ground_state": {"method": "r²SCAN", "program": "our DFT code", "energy_above_hull_meV_per_atom": 19, "magnetic_order": "none"}, "notes_on_the_results": {"notes": ["Within 1.5 eV of the Fermi level the density of states, per eV and atom and averaged over about 0.1 eV, is highest (1.38) at the upper end of that range. Within 1.5 eV of the Fermi level it is lowest (0.15) at +0.95 eV.", "The remaining notes are on the crystal's structure and ground state.", "The crystal's relaxation moved far from the starting structure."]}, "run_times": {"this_property": ["Our DFT code, r²SCAN single point with density of states (6 atoms, 9×9×9 k-mesh, 17×17×17 k-mesh for the density of states): 39 s on 16 vCPUs (AMD EPYC)."]}}